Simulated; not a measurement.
{"material": "amorphous Sb₄₀As₁₄Se₄₆", "family": "selector and phase-change alloys", "design": {"base": "Se", "second": "As", "second_percent": 14, "third": "Sb", "third_percent": 40, "fourth": null, "fourth_percent": 0}, "nominal_atomic_percent": {"As": 14.0, "Sb": 40.0, "Se": 46.0}, "method": "One cell of this glass, which learned potentials quenched from the melt and DFT then relaxed. One cell's values scatter about the glass's. The melts were cooled under a load, which was chosen to bring six trial glasses near their measured densities. So fast a quench leaves more disorder than a real glass has, and the composition may really crystallise or unmix. VASP then calculated the cells in r²SCAN+rVV10 at one k-point, without spin. A cell counts as relaxed if no force is over 0.15 eV/Å. A learned potential proposes how the ions follow a strain or a field, and directions in which it slides are pinned. That can leave one cell's modulus a fifth too high. The moduli are Voigt's averages, an upper bound. Neighbours are counted within 0.4 Å of the sum of their covalent radii but not across four-membered rings, and their means are over the atoms. The mean bond length averages each kind of bond's median. The formation energy is from the elements' crystals and molecules, whose runs had their own cutoff and k-meshes, with no correction. The electrons' responses are plain r²SCAN's. The spectrum is of independent electrons on a finer mesh, with the empty bands raised by HSE06's shift. Tauc's line is fitted where α is 100,000 to 400,000 per cm. The index is at 1550 nm, from that spectrum alone. The index leaves out the defects' absorption, below the Tauc gap or under 0.25 eV in r²SCAN. A nearly gapless cell's index can be a fifth from the others'.", "check_against_measurements": {"summary": "Against measurements on chalcogenide films and glasses, this method's mean error, and its root-mean-square error in a change, were: density 3% low and 4% (32 cases, and 1 with no value); Young's modulus 14% low and 20% (32 cases); index 7% high and 11% (18 cases); dielectric constant κ 4% high and 24% (8 cases, and 2 with no value); Tauc gap 22% low and 29% (27 cases). Over amorphous materials of all sorts, they were 1% high and 2% for 50 bond lengths, and 1% high and 13% for 53 coordination numbers. Between like materials the Tauc gap did no better than predicting no change. There were too few cases to judge dielectric constant κ. No formation energy or thermal conductivity was compared.", "properties": {"density": {"bar": "met", "least_change_taken_as_resolved": "10%"}, "Young's modulus": {"bar": "missed, with an error in a change of 20%, against a bar of 13% and 44% for predicting no change", "least_change_taken_as_resolved": "22%"}, "refractive index": {"bar": "missed, with an error in a change of 11%, against a bar of 3.5% and 22% for predicting no change", "least_change_taken_as_resolved": "13%"}, "mean bond length": {"bar": "missed, with an error in a change of 2.7% among films, against a bar of 2% and 22% for predicting no change", "least_change_taken_as_resolved": "4%"}, "mean coordination number": {"bar": "missed, with an error in a change of 13% (15% among films), against a bar of 10% and 69% for predicting no change", "least_change_taken_as_resolved": "17%"}}, "failed": {"Tauc gap, between like materials": "an error in a change of 29%, against a bar of 9% and 24% for predicting no change"}}, "atoms_in_the_cell": {"As": 14, "Sb": 40, "Se": 46}, "density_g_per_cm3": 5.31, "youngs_modulus_gpa": 21.48, "mean_coordination": 2.74, "mean_bond_length_angstrom": 2.667, "formation_energy_ev_per_atom": -0.104, "static_dielectric_constant": 28.881, "refractive_index": 3.819, "tauc_gap_ev": 0.986, "bulk_modulus_gpa": 18.49, "shear_modulus_gpa": 8.221, "electronic_dielectric_constant": 13.097, "hse06_gap_between_levels_at_gamma_ev": 1.146, "failures": [], "structure_from_the_learned_potential": {"cubic_cell_side_angstrom": 14.271, "positions_angstrom": {"As": [[4.877, 12.542, 5.649], [12.763, 4.442, 5.377], [7.083, 7.345, 12.729], [9.328, 12.555, 2.135], [7.234, 11.234, 2.324], [7.335, 12.44, 5.405], [0.254, 5.687, 4.255], [5.098, 3.782, 0.475], [8.715, 10.219, 13.325], [6.7, 11.219, 14.216], [0.379, 5.071, 8.13], [5.999, 7.493, 1.826], [13.318, 7.71, 3.44], [11.957, 7.789, 10.229]], "Sb": [[10.475, 12.145, 13.974], [5.161, 9.034, 13.711], [13.088, 12.76, 10.176], [8.315, 0.841, 3.124], [7.921, 0.189, 9.529], [8.655, 9.112, 3.207], [7.99, 10.909, 10.825], [4.701, 2.525, 3.216], [13.166, 5.246, 12.485], [6.615, 1.54, 13.981], [2.059, 3.373, 6.904], [6.523, 2.714, 9.767], [0.804, 11.476, 3.115], [3.59, 6.164, 1.49], [10.071, 1.899, 12.362], [10.004, 8.149, 0.833], [2.298, 0.874, 0.698], [11.278, 10.55, 7.612], [0.769, 1.45, 9.982], [7.176, 5.519, 0.42], [1.507, 10.334, 11.46], [3.683, 3.637, 12.455], [7.982, 0.489, 6.663], [0.866, 4.466, 1.911], [4.345, 10.635, 3.892], [8.954, 4.234, 9.195], [1.157, 13.013, 6.742], [5.2, 11.109, 7.886], [2.397, 5.981, 9.615], [11.037, 10.903, 3.467], [4.365, 12.548, 11.652], [2.784, 7.433, 6.174], [11.187, 6.558, 6.116], [6.561, 2.983, 6.326], [10.775, 1.172, 6.655], [11.051, 3.821, 3.38], [1.092, 8.332, 14.12], [6.551, 7.786, 8.892], [6.27, 6.473, 4.339], [12.229, 0.496, 0.766]], "Se": [[8.992, 2.272, 1.095], [2.679, 11.329, 13.522], [12.709, 3.261, 1.363], [14.153, 0.905, 7.55], [7.707, 6.048, 7.438], [13.91, 11.151, 8.119], [8.858, 8.709, 9.783], [4.469, 1.575, 5.679], [14.259, 7.186, 11.106], [10.601, 12.263, 9.52], [11.914, 9.864, 0.718], [5.772, 0.201, 2.19], [2.519, 8.39, 8.612], [3.933, 5.295, 4.118], [1.346, 2.834, 13.402], [10.907, 6.543, 12.029], [0.205, 13.499, 0.799], [2.849, 6.788, 13.036], [7.749, 10.934, 7.231], [1.841, 2.065, 3.005], [4.415, 1.12, 12.196], [7.581, 3.342, 12.075], [10.633, 12.22, 5.802], [13.604, 3.628, 9.73], [5.325, 13.436, 9.072], [12.555, 0.796, 12.511], [13.263, 10.925, 11.945], [10.364, 1.797, 9.782], [2.195, 8.356, 2.198], [2.287, 12.388, 10.028], [9.728, 3.628, 6.722], [3.92, 5.255, 7.446], [11.527, 6.038, 8.701], [3.051, 12.572, 2.524], [8.704, 13.952, 12.655], [11.113, 6.798, 3.015], [5.376, 10.017, 11.132], [14.077, 13.368, 4.62], [7.36, 3.419, 3.87], [5.198, 8.447, 5.772], [2.054, 10.298, 5.247], [13.597, 6.514, 0.525], [13.028, 8.418, 5.773], [5.917, 6.256, 10.939], [11.134, 1.177, 4.057], [3.004, 2.345, 9.108]]}}, "structure_relaxed_by_dft": {"cubic_cell_side_angstrom": 14.402, "positions_angstrom": {"As": [[5.032, 12.692, 5.634], [13.096, 4.416, 5.247], [6.911, 7.364, 12.902], [9.473, 12.664, 2.161], [7.439, 11.29, 2.539], [7.524, 12.615, 5.533], [0.384, 5.824, 4.181], [4.838, 4.095, 0.528], [8.624, 10.161, 13.633], [6.632, 11.079, 0.235], [0.276, 5.007, 8.169], [6.997, 7.408, 1.914], [13.478, 7.829, 3.457], [12.039, 7.823, 10.253]], "Sb": [[10.489, 12.019, 14.166], [5.245, 8.651, 0.239], [13.215, 12.898, 10.207], [8.332, 0.766, 3.073], [7.883, 0.155, 9.648], [9.04, 9.305, 3.445], [7.951, 10.937, 11.113], [4.691, 2.635, 3.261], [13.405, 5.466, 12.62], [6.767, 1.593, 14.121], [1.94, 3.234, 7.016], [6.531, 2.739, 9.781], [0.923, 11.681, 3.131], [3.352, 6.248, 1.253], [10.087, 1.977, 12.486], [10.039, 8.211, 1.017], [2.286, 0.952, 0.748], [11.476, 10.749, 7.66], [0.697, 1.51, 10.177], [7.207, 5.303, 0.183], [1.543, 10.465, 11.605], [3.774, 3.59, 12.552], [8.093, 0.529, 6.796], [0.821, 4.715, 1.739], [4.429, 10.759, 3.899], [8.976, 4.272, 9.304], [1.239, 13.189, 6.844], [5.231, 11.284, 7.888], [2.329, 5.966, 9.598], [11.345, 11.206, 3.476], [4.458, 12.583, 11.731], [2.795, 7.473, 6.138], [11.425, 6.47, 6.09], [6.701, 3.036, 6.346], [10.885, 1.269, 6.727], [11.243, 3.674, 3.341], [0.983, 8.652, 14.265], [6.53, 7.867, 9.033], [6.368, 6.364, 4.345], [12.199, 0.456, 0.836]], "Se": [[9.276, 2.199, 1.177], [2.769, 11.527, 13.597], [12.837, 3.012, 1.308], [14.301, 0.937, 7.71], [7.758, 6.136, 7.602], [14.104, 11.266, 8.172], [8.805, 8.763, 10.009], [4.566, 1.642, 5.706], [14.348, 7.356, 11.122], [10.738, 12.425, 9.548], [12.0, 10.015, 0.707], [6.059, 0.061, 1.824], [2.409, 8.389, 8.569], [4.051, 5.221, 3.972], [1.418, 2.76, 13.412], [11.053, 6.507, 12.029], [0.204, 13.755, 0.886], [2.494, 6.826, 13.151], [7.817, 11.023, 7.328], [1.876, 2.396, 2.962], [4.632, 1.102, 12.443], [7.664, 3.565, 12.004], [10.782, 12.419, 5.856], [13.589, 3.659, 9.827], [5.309, 13.622, 9.064], [12.437, 0.67, 12.666], [13.397, 11.064, 11.975], [10.343, 1.732, 9.937], [1.939, 8.795, 2.206], [2.398, 12.439, 10.092], [9.817, 3.706, 6.746], [3.781, 5.258, 7.443], [11.596, 6.063, 8.724], [3.202, 12.694, 2.494], [8.435, 14.292, 12.872], [11.34, 6.707, 3.009], [5.481, 10.134, 11.285], [0.052, 13.681, 4.686], [7.456, 3.382, 3.839], [5.252, 8.388, 5.728], [2.171, 10.485, 5.3], [13.576, 6.851, 0.514], [13.214, 8.39, 5.858], [5.665, 6.416, 11.084], [11.259, 1.105, 4.157], [2.952, 2.385, 9.287]]}}, "run_times": ["melt and quench on a learned NEP in LAMMPS, and an anneal on PET-MAD-S 1.6, 6 runs (100 atoms): 969 to 1,056 s each on 4 vCPUs (AMD EPYC).", "r²SCAN+rVV10 relaxation in VASP, 6 runs (100 atoms): 610 to 2,009 s each on 16 vCPUs (AMD EPYC, Intel Xeon).", "r²SCAN response to a field in VASP, 3 runs (100 atoms): 1,134 to 2,168 s each on 16 vCPUs (Intel Xeon).", "r²SCAN+rVV10 force constants in VASP, 3 runs (100 atoms): 511 to 629 s each on 16 vCPUs (AMD EPYC, Intel Xeon).", "r²SCAN+rVV10 elastic constants in VASP, 6 runs (100 atoms): 760 to 1,451 s each on 16 vCPUs (AMD EPYC, Intel Xeon).", "HSE06 levels in VASP, 4 runs (100 atoms): 166 to 225 s each on 16 vCPUs (AMD EPYC, Intel Xeon).", "r²SCAN optical spectrum in VASP, 4 runs (100 atoms): 588 to 802 s each on 16 vCPUs (AMD EPYC).", "r²SCAN response to a field in VASP, with no result: 8,220 s on 16 vCPUs (AMD EPYC)."]}